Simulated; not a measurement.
{"formula": "Mg8Pt2In", "space_group": "C2/m", "property": "optical response and colour of a metal", "method": {"name": "r²SCAN", "program": "dft", "known_error": "In our tests on 21 metals, its reflectance near 633 nm missed the measured one by 4 percentage points in the median, but by 19 to 28 in copper, TiN and AuAl₂, and in an earlier test by 38 in VN."}, "notes": ["The spectrum is that of independent particles, without local fields or spin–orbit coupling. The free electrons' damping isn't calculated, but taken as 0.1 eV. The transitions between bands are smeared by 0.1 eV, and their lifetimes, which would smooth peaks and dips, are left out.", "A reflectance is a flat surface's at normal incidence, and the colour is that of its mirror reflection in daylight. They and ε are means over polarisations. The film is free-standing and has that mean ε, and the sunlight is AM1.5G. The sphere is far smaller than the wavelength, and a value for a range is a mean over photon energy. The dip is the lowest clear local minimum from 390 to 750 nm, and its place is only rough.", "The lowest plasmon is taken as the first energy at which ε₁ rises through zero with an ε₂ under 2, or under 5 if that zero is sharp. The strongest peak of energy loss can lie far higher. Over 8 eV ε₁ often grazes zero, so the plasmon can be many eV wide, and another zero could have counted. Its energy hasn't been tested against measurement."], "caution": "The crystal's structure or ground state is in some doubt; see the notes after the results.", "structure": {"cell": {"a": 15.517, "b": 4.47, "c": 6.91, "beta": 114.52}, "sites": [["Mg", "4i", 0.1093, 0, 0.4641], ["Mg", "4i", 0.1782, 0, 0.9318], ["Mg", "4i", 0.3136, 0, 0.7213], ["Mg", "4i", 0.4722, 0, 0.2591], ["Pt", "4i", 0.3166, 0, 0.3269], ["In", "2a", 0, 0, 0]], "relaxed_in": "r²SCAN", "starting_structure": "a calculated one from the Alexandria database"}, "values": {"unscreened_plasma_energy_of_free_electrons_eV": 5.28, "least_unscreened_plasma_energy_over_polarisations_eV": 4.41, "polarisation_of_plasmon_and_onset": "in the direction in which the crystal conducts best", "lowest_plasmon_eV": 12.28, "interband_onset_eV": null, "reflectance_percent": {"450 nm": 69, "550 nm": 75, "633 nm": 76, "650 nm": 75}, "permittivity_at_633_nm": {"ε1": -20, "ε2": 20}, "dip_in_reflectance": {"wavelength_nm": 720, "reflectance_percent": 72}, "interband_ε2": {"0.5 eV": 113, "0.75 eV": 65, "1 eV": 39, "1.25 eV": 31, "1.5 eV": 30, "2 eV": 18, "3 eV": 7.8, "5 eV": 3.0}, "plasmonic_quality_−ε1/ε2_at_633_nm": 1.0, "colour_CIELAB": {"L*": 89, "a*": 0, "b*": 4, "C*": 4}, "sunlight_absorbed_by_an_opaque_piece_percent": 25, "daylight_through_a_10_nm_film_percent": 25, "width_of_hyperbolic_range_eV": 0.0, "absorption_of_a_small_sphere_in_water_um2_per_um3": {"400 to 700 nm": 16, "700 to 1350 nm": 3.4}, "mean_interband_ε2_from_800_to_2500_nm": 50}, "ground_state": {"method": "r²SCAN", "program": "dft", "energy_above_hull_meV_per_atom": 20, "magnetic_order": "none"}, "notes_on_the_results": {"notes": ["The free electrons' plasma energy is 5.28 eV (5.8 along b, 5.5 nearly perpendicular to the ab plane and 4.4 at 7° from a). The plasmon is given for light polarised in the direction in which the crystal conducts best. With the transitions between bands, the lowest plasmon lies at 12.28 eV, where that polarisation's ε₁ rises through zero and ε₂, with the free electrons' part, is 0.65.", "For light polarised in the direction in which the crystal conducts best, the ε₂ of the transitions between bands is already over 1 at 0.3 eV, the lowest energy that is looked at, so no onset is given. A clear window, in which it stays under 1 just above the plasmon, is looked for only where the plasmon lies under 5 eV.", "At 633 nm, depending on the polarisation, the reflectance runs from 75 to 78%, a contrast of 4 points by the unrounded values.", "The absorption of a small sphere of it in water has no strong, clear peak between 0.5 and 5 eV, but rises to 177 μm² per μm³ by 5 eV. The sphere's plasmon needs ε₁ near −3.5 and a small ε₂.", "The remaining notes are on the crystal's structure and ground state.", "The crystal's relaxation moved far from the starting structure.", "The crystal's relaxation began in space group P1 with 11 atoms in the primitive cell, and ended within 0.03 Å of the higher symmetry of space group C2/m."]}, "run_times": {"this_property": ["r²SCAN single point with independent-particle optics (11 atoms, 330 k-points, 165-point k-mesh for the optics, 140 bands, k·p interpolation between the k-points): 92 s on 16 vCPUs (Intel Xeon)."]}}